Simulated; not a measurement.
{"material": "amorphous Nb₀.₆Si₀.₄O₂.₃ on monolayer MoTe₂", "family": "amorphous insulators on monolayer channels", "design": {"channel": "MoTe2", "host": "Nb", "guest": "Si", "share": 0.4, "nitrogen": 0}, "what": "one periodic stack of amorphous Nb₀.₆Si₀.₄O₂.₃ and monolayer MoTe₂, with two interfaces", "formula": "Mo12Nb26H8O103Si17Te24", "method": "A stack is periodic, with one perfect trigonal prismatic sheet of 12 formula units between the two faces of a film of the insulator. The film was melted and quenched alone by the learned potential PET-MAD, with every mass set to 25 u, and four hydrogens on each face, which extra anions balance (two H₂O in an oxide). Restraints kept it within 21 Å, the anions apart, and each hydrogen on an anion near its face. That potential, with D3's dispersion, laid the sheet on the film and set the stack's height. Then r²SCAN+rVV10 relaxed its atoms for up to about eight steps at Γ, and r²SCAN at one other k-point lined up the sheet and the film's middle by the potentials at their atoms. The insulator's edges are medians over 6 cells of the glass alone, which PET-MAD quenched and r²SCAN relaxed. They are from PBE0 with 1/ε∞ of exact exchange, in one snapshot of PET-MAD's zero-point and 300 K vibrations. The sheet is cut from the 2H crystal, as r²SCAN+rVV10 relaxes that. Its edges are the free sheet's in HSE06, each moved as spin–orbit coupling moves r²SCAN's. The code is our DFT code, but for the crystal, the spin–orbit shifts and the glass's ε∞, which are VASP's. VASP is version 6.6.1, in our patched build r9 for the channel, and our patched build r10 for the permittivity. Stacks and cells of the glass are tested by their structures, with limits of our own, and those that fail are left out of the means. A stack fails if its film flew apart in the melt, if its film is polarised, if it holds a molecule of N₂, or if it partly crystallised. A cell of the glass fails for either of the last two reasons, and also counts as partly crystallised if neighbouring cations' bond-order vectors q₆ overlap by over 0.5 on average. One with a bond between two anions is also run in r²SCAN on 2×2×2 k-points, and fails unless it has a gap of at least 0.5 eV there. Any that fail several tests are counted under only one. The method's own check against measurements was made without these tests. A film counts as polarised if its ions' formal charges, such as −2 for O, add up to a dipole of over 15 e Å, or if its potential varies by over 1 eV with depth. That potential is r²SCAN's at the atoms, less the bulk glass's, averaged over each of six layers 3 Å deep, and without the part that the two surfaces share in the median of this design's films. In 1 of the 6 cells of the glass that count, the relaxation stopped with a force of over 0.1 eV/Å left. The largest is 0.11 eV/Å. In 5 of the 6 cells of the glass that count, the conduction edge passes over a different number of empty levels in the snapshot than at rest, so its shift with the vibrations is partly a change of level. PET-MAD gives forces in two ways, as the gradient of its energy and by a quicker direct prediction, which needn't agree with it. The glass alone was quenched with the gradient. The stacks, and the glasses in the method's own check against measurements, were quenched with the direct forces.", "check_against_measurements": {"summary": "This method failed its check, against 20 barriers for holes by photoemission on MoS₂ and WS₂ of one or more layers. A change of insulator was 1.31 eV off (root mean square), where 0.5 was allowed and predicting no change gives 1.28. The values were 1.0 eV off, and the worst, one each of TiO₂ and ZnO, 2.5 eV. Three changes of channel on silica were 0.95 eV off, against 0.57. Six conduction edges by internal photoemission were from 0.4 eV too low to 1.4 eV too high. These figures are from before hydrogen was tethered to the anions in the melt. The channel's gap, which the barrier for electrons subtracts, is unchecked, as are the density, the permittivity and the bonds.", "properties": {}}, "caveats": ["A stack has a gap if r²SCAN gives it over 0.3 eV at its one k-point. The others are averaged in, and the mean is unsound if they are the majority.", "By our own rule, a cell is partly crystallised if its cations' strongest Bragg peak is over half a perfect crystal's. Glassy ones have 0.15 to 0.4 of it, and some lie between.", "The hybrid's gaps of these glasses can miss those of real films by about 2 eV either way. Silica's is 9.9 eV against a measured 8.9 (Afanas'ev and Stesmans, 2000).", "The quick quench leaves defects in some films, such as molecules of water, or silicon with under four anions."], "caution": "Some of these results are doubtful; see the notes after them.", "this_stack": {"electron_barrier_ev": null, "hole_barrier_ev": null, "r2scan_gap_at_one_k_point_ev": 0.083}, "mean_of_all_stacks": {"electron_barrier_ev": null, "hole_barrier_ev": null, "percent_with_a_gap": 46.667}, "stacks_in_the_mean": "15 of 16", "partly_crystallised": false, "strongest_bragg_peak_of_the_cations": 0.293, "closest_pair_across_without_hydrogen": {"atoms": "Te–O", "angstrom": 2.93}, "hydrogens_on_no_anion": 0, "oxygens_with_two_or_more_hydrogens": 2, "silicons_with_under_four_anions": 0, "quench_ps": 13.8, "structure_from_learned_potential": {"lattice_angstrom": [[12.271, 0.0, 0.0], [-6.135, 10.627, 0.0], [0.0, 0.0, 28.2]], "sites_fractional": [["Mo", 0.1822, 0.6738, 0.064], ["Te", 0.8481, 0.3393, 0.9991], ["Te", 0.8473, 0.3391, 0.1257], ["Mo", 0.3478, 0.0069, 0.0638], ["Te", 0.0172, 0.6731, 0.9991], ["Te", 0.0134, 0.6729, 0.1271], ["Mo", 0.1816, 0.1729, 0.0624], ["Te", 0.8477, 0.8391, 0.9988], ["Te", 0.8473, 0.8399, 0.1258], ["Mo", 0.348, 0.5066, 0.0632], ["Te", 0.0153, 0.1735, 0.9988], ["Te", 0.015, 0.173, 0.1263], ["Mo", 0.5171, 0.8405, 0.0653], ["Te", 0.183, 0.5088, 0.9993], ["Te", 0.1809, 0.5057, 0.1271], ["Mo", 0.5136, 0.3397, 0.0622], ["Te", 0.1819, 0.0053, 0.9991], ["Te", 0.179, 0.0059, 0.1265], ["Mo", 0.6811, 0.6729, 0.0628], ["Te", 0.3475, 0.341, 0.9986], ["Te", 0.3477, 0.3386, 0.1264], ["Mo", 0.8481, 0.0069, 0.0626], ["Te", 0.5141, 0.674, 0.9999], ["Te", 0.5155, 0.6714, 0.1276], ["Mo", 0.6801, 0.1725, 0.0627], ["Te", 0.3529, 0.8413, 0.0023], ["Te", 0.3486, 0.8414, 0.1282], ["Mo", 0.8487, 0.5069, 0.0625], ["Te", 0.5129, 0.1717, 0.9989], ["Te", 0.5141, 0.1748, 0.1261], ["Mo", 0.0142, 0.8389, 0.0626], ["Te", 0.6816, 0.5063, 0.9991], ["Te", 0.6806, 0.5054, 0.126], ["Mo", 0.0155, 0.3403, 0.0626], ["Te", 0.6796, 0.0044, 0.9997], ["Te", 0.684, 0.0093, 0.1275], ["O", 0.8638, 0.8972, 0.5616], ["O", 0.6622, 0.7509, 0.724], ["O", 0.352, 0.2538, 0.5234], ["Nb", 0.7346, 0.4167, 0.2668], ["O", 0.7819, 0.0672, 0.3898], ["O", 0.7947, 0.5343, 0.6803], ["O", 0.5298, 0.9684, 0.6126], ["O", 0.6498, 0.8551, 0.6461], ["O", 0.0913, 0.8614, 0.4146], ["O", 0.8084, 0.4192, 0.6016], ["Nb", 0.6705, 0.2816, 0.5458], ["Nb", 0.2772, 0.8413, 0.527], ["O", 0.4348, 0.7026, 0.7574], ["O", 0.7814, 0.0946, 0.6282], ["Nb", 0.7852, 0.4143, 0.727], ["O", 0.8173, 0.3626, 0.321], ["O", 0.24, 0.7739, 0.9125], ["O", 0.3487, 0.9133, 0.2973], ["Si", 0.964, 0.495, 0.6034], ["O", 0.5108, 0.0121, 0.4397], ["O", 0.6861, 0.9783, 0.7277], ["Nb", 0.1596, 0.0131, 0.7787], ["O", 0.8707, 0.9589, 0.6895], ["O", 0.6707, 0.9277, 0.5562], ["O", 0.0488, 0.5083, 0.6498], ["O", 0.4282, 0.8501, 0.5085], ["Nb", 0.1984, 0.0211, 0.3863], ["O", 0.5929, 0.123, 0.6851], ["Si", 0.3383, 0.3638, 0.5501], ["O", 0.3206, 0.8198, 0.7124], ["Nb", 0.1462, 0.4396, 0.6764], ["O", 0.6733, 0.7366, 0.5117], ["O", 0.2379, 0.6404, 0.8285], ["Si", 0.1, 0.7796, 0.6118], ["O", 0.6384, 0.2406, 0.3901], ["O", 0.2462, 0.9591, 0.8353], ["Nb", 0.2791, 0.6972, 0.7622], ["Si", 0.5099, 0.0767, 0.6373], ["O", 0.7748, 0.6063, 0.8118], ["O", 0.3562, 0.5458, 0.9017], ["Si", 0.2354, 0.9331, 0.2771], ["O", 0.5583, 0.1912, 0.5989], ["O", 0.0028, 0.8596, 0.7932], ["O", 0.6162, 0.5739, 0.8834], ["O", 0.8333, 0.8133, 0.4175], ["O", 0.2407, 0.979, 0.7318], ["O", 0.7406, 0.2447, 0.7672], ["Nb", 0.6396, 0.4407, 0.3876], ["Si", 0.7725, 0.7421, 0.3671], ["Nb", 0.2117, 0.5204, 0.4952], ["O", 0.5459, 0.4509, 0.6458], ["O", 0.5821, 0.82, 0.4343], ["O", 0.8671, 0.303, 0.4058], ["Nb", 0.4259, 0.8155, 0.4404], ["O", 0.0615, 0.4367, 0.4642], ["O", 0.8588, 0.3702, 0.237], ["O", 0.5635, 0.2153, 0.4944], ["O", 0.3206, 0.332, 0.6065], ["O", 0.1116, 0.7992, 0.2618], ["O", 0.18, 0.5395, 0.7333], ["O", 0.4905, 0.3155, 0.4129], ["Si", 0.5313, 0.6503, 0.7489], ["O", 0.586, 0.0568, 0.3321], ["Si", 0.3991, 0.01, 0.8257], ["O", 0.3807, 0.2718, 0.711], ["O", 0.6133, 0.3535, 0.7378], ["Nb", 0.9136, 0.2269, 0.5854], ["O", 0.8131, 0.4006, 0.4983], ["O", 0.6142, 0.3235, 0.2275], ["O", 0.6359, 0.4118, 0.3208], ["O", 0.1788, 0.9816, 0.3193], ["Nb", 0.7451, 0.1555, 0.7175], ["O", 0.5405, 0.0735, 0.2241], ["O", 0.8084, 0.9677, 0.4794], ["O", 0.566, 0.6205, 0.8006], ["O", 0.1265, 0.7294, 0.7774], ["O", 0.851, 0.1903, 0.3033], ["O", 0.0585, 0.4098, 0.2898], ["Si", 0.2665, 0.903, 0.6893], ["O", 0.3283, 0.0175, 0.5311], ["Nb", 0.7051, 0.5049, 0.6214], ["O", 0.9961, 0.6393, 0.5951], ["O", 0.2976, 0.5124, 0.6489], ["O", 0.3761, 0.8708, 0.8124], ["Si", 0.283, 0.1085, 0.5064], ["O", 0.1888, 0.3092, 0.6973], ["Si", 0.6287, 0.5497, 0.8273], ["O", 0.4659, 0.4977, 0.5395], ["O", 0.2583, 0.8095, 0.4499], ["O", 0.3087, 0.0959, 0.4499], ["Nb", 0.4546, 0.2687, 0.7706], ["Nb", 0.0314, 0.0089, 0.5736], ["Nb", 0.7488, 0.913, 0.4154], ["O", 0.2078, 0.6399, 0.5302], ["O", 0.1273, 0.8081, 0.668], ["O", 0.8276, 0.324, 0.6856], ["O", 0.8252, 0.5894, 0.2463], ["O", 0.7192, 0.8345, 0.3517], ["Nb", 0.9591, 0.6854, 0.8004], ["O", 0.3356, 0.631, 0.4516], ["Nb", 0.6354, 0.5688, 0.5226], ["O", 0.8008, 0.4814, 0.4051], ["O", 0.8781, 0.7435, 0.3319], ["Si", 0.7526, 0.8832, 0.5263], ["O", 0.4772, 0.0625, 0.875], ["O", 0.6534, 0.5191, 0.4663], ["Si", 0.6573, 0.9613, 0.61], ["O", 0.9953, 0.4063, 0.5689], ["O", 0.3625, 0.0115, 0.6532], ["Si", 0.9074, 0.334, 0.2842], ["O", 0.6331, 0.4191, 0.5577], ["O", 0.0815, 0.0815, 0.7422], ["O", 0.0614, 0.8797, 0.593], ["Nb", 0.9381, 0.7551, 0.2691], ["O", 0.0185, 0.6903, 0.8604], ["O", 0.9134, 0.8587, 0.2367], ["O", 0.6568, 0.6007, 0.3748], ["O", 0.7657, 0.201, 0.55], ["O", 0.4653, 0.1227, 0.7866], ["Si", 0.1077, 0.7672, 0.4501], ["Si", 0.4366, 0.9675, 0.344], ["Nb", 0.5002, 0.1553, 0.4307], ["Nb", 0.0135, 0.1288, 0.6909], ["O", 0.4562, 0.5224, 0.718], ["Nb", 0.3736, 0.3934, 0.6707], ["O", 0.0193, 0.276, 0.6426], ["O", 0.023, 0.6229, 0.437], ["Nb", 0.9066, 0.4433, 0.4444], ["O", 0.9191, 0.1842, 0.7237], ["O", 0.2829, 0.1762, 0.7996], ["O", 0.4099, 0.8439, 0.3744], ["O", 0.9821, 0.1479, 0.5551], ["O", 0.0751, 0.0903, 0.6325], ["O", 0.2931, 0.0278, 0.2326], ["Nb", 0.2068, 0.7676, 0.8528], ["O", 0.2363, 0.81, 0.5916], ["O", 0.3867, 0.054, 0.3723], ["O", 0.1058, 0.7974, 0.5061], ["O", 0.7453, 0.6422, 0.5857], ["O", 0.5336, 0.3979, 0.8168], ["O", 0.911, 0.5267, 0.7668], ["O", 0.1362, 0.0562, 0.5196], ["Si", 0.7188, 0.8853, 0.6975], ["Nb", 0.7521, 0.1851, 0.3585], ["O", 0.1325, 0.1138, 0.3912], ["O", 0.2327, 0.3922, 0.5276], ["H", 0.5801, 0.1651, 0.2256], ["H", 0.3813, 0.0512, 0.2274], ["H", 0.1022, 0.4885, 0.2732], ["H", 0.5619, 0.0486, 0.2535], ["H", 0.646, 0.5375, 0.9067], ["H", 0.3233, 0.5747, 0.8766], ["H", 0.4378, 0.5624, 0.8911], ["H", 0.5627, 0.1293, 0.8717]]}, "structure_after_r2scan": {"lattice_angstrom": [[12.271, 0.0, 0.0], [-6.135, 10.627, 0.0], [0.0, 0.0, 28.2]], "sites_fractional": [["Mo", 0.2054, 0.7305, 0.0592], ["Te", 0.8729, 0.3981, 0.9953], ["Te", 0.8731, 0.3985, 0.1224], ["Mo", 0.372, 0.0656, 0.0596], ["Te", 0.0406, 0.7317, 0.9951], ["Te", 0.0396, 0.7321, 0.1235], ["Mo", 0.2054, 0.2313, 0.0586], ["Te", 0.8726, 0.8979, 0.995], ["Te", 0.8722, 0.8988, 0.1224], ["Mo", 0.3727, 0.5646, 0.0589], ["Te", 0.0397, 0.2319, 0.9946], ["Te", 0.0393, 0.2312, 0.1228], ["Mo", 0.5414, 0.8983, 0.06], ["Te", 0.206, 0.5644, 0.9951], ["Te", 0.2058, 0.5639, 0.1229], ["Mo", 0.539, 0.3974, 0.0589], ["Te", 0.2059, 0.0641, 0.995], ["Te", 0.2043, 0.0653, 0.1229], ["Mo", 0.7053, 0.7319, 0.0589], ["Te", 0.3729, 0.398, 0.995], ["Te", 0.3723, 0.3973, 0.1226], ["Mo", 0.8731, 0.0658, 0.0585], ["Te", 0.5386, 0.7317, 0.9951], ["Te", 0.5392, 0.7303, 0.1234], ["Mo", 0.7056, 0.2309, 0.0589], ["Te", 0.3754, 0.9004, 0.9972], ["Te", 0.372, 0.897, 0.1228], ["Mo", 0.8745, 0.5659, 0.0591], ["Te", 0.5385, 0.2306, 0.9951], ["Te", 0.5389, 0.2317, 0.1223], ["Mo", 0.0391, 0.8975, 0.059], ["Te", 0.7069, 0.5647, 0.9963], ["Te", 0.7064, 0.5652, 0.1227], ["Mo", 0.0397, 0.3975, 0.0589], ["Te", 0.7053, 0.0642, 0.9952], ["Te", 0.7081, 0.066, 0.1233], ["O", 0.8538, 0.8872, 0.567], ["O", 0.6626, 0.7377, 0.7191], ["O", 0.3438, 0.2414, 0.5242], ["Nb", 0.719, 0.391, 0.2677], ["O", 0.7781, 0.0546, 0.3938], ["O", 0.7939, 0.5242, 0.6833], ["O", 0.521, 0.9577, 0.6125], ["O", 0.6452, 0.8445, 0.643], ["O", 0.0833, 0.848, 0.4163], ["O", 0.8025, 0.4058, 0.6042], ["Nb", 0.6635, 0.2709, 0.5476], ["Nb", 0.2668, 0.8271, 0.5292], ["O", 0.4428, 0.7004, 0.7552], ["O", 0.7714, 0.0857, 0.6297], ["Nb", 0.7832, 0.4013, 0.7291], ["O", 0.8078, 0.3407, 0.3232], ["O", 0.2551, 0.7595, 0.9104], ["O", 0.3446, 0.8999, 0.2995], ["Si", 0.9581, 0.483, 0.6058], ["O", 0.502, 0.9979, 0.4432], ["O", 0.6837, 0.9647, 0.7251], ["Nb", 0.1566, 0.0002, 0.7816], ["O", 0.869, 0.9481, 0.6861], ["O", 0.6673, 0.9261, 0.5547], ["O", 0.0443, 0.4968, 0.6517], ["O", 0.4184, 0.8368, 0.5112], ["Nb", 0.1926, 0.0065, 0.3871], ["O", 0.5842, 0.109, 0.6862], ["Si", 0.3322, 0.3517, 0.5518], ["O", 0.3173, 0.8107, 0.711], ["Nb", 0.1458, 0.4307, 0.677], ["O", 0.6651, 0.7253, 0.5161], ["O", 0.2381, 0.6304, 0.8258], ["Si", 0.0913, 0.7678, 0.6142], ["O", 0.6338, 0.2267, 0.3951], ["O", 0.2453, 0.9443, 0.8361], ["Nb", 0.2865, 0.693, 0.7618], ["Si", 0.5014, 0.0655, 0.6382], ["O", 0.7737, 0.5868, 0.8088], ["O", 0.3575, 0.5288, 0.8932], ["Si", 0.2228, 0.9062, 0.2795], ["O", 0.5507, 0.1817, 0.6005], ["O", 0.0024, 0.846, 0.7959], ["O", 0.6227, 0.5761, 0.8805], ["O", 0.8243, 0.7937, 0.4195], ["O", 0.2392, 0.9697, 0.734], ["O", 0.7363, 0.2278, 0.7675], ["Nb", 0.6311, 0.4257, 0.3894], ["Si", 0.7628, 0.7244, 0.3688], ["Nb", 0.2044, 0.5079, 0.4976], ["O", 0.5436, 0.4354, 0.6474], ["O", 0.5782, 0.8114, 0.4389], ["O", 0.8623, 0.2911, 0.4088], ["Nb", 0.4204, 0.8028, 0.443], ["O", 0.054, 0.4244, 0.4673], ["O", 0.8295, 0.3306, 0.2383], ["O", 0.5548, 0.2022, 0.4972], ["O", 0.3163, 0.3158, 0.6079], ["O", 0.1009, 0.7663, 0.271], ["O", 0.1881, 0.5338, 0.7327], ["O", 0.4822, 0.2997, 0.4158], ["Si", 0.5336, 0.6416, 0.7463], ["O", 0.5815, 0.0455, 0.3354], ["Si", 0.3981, 0.9972, 0.8257], ["O", 0.3772, 0.2603, 0.7127], ["O", 0.6106, 0.3392, 0.7394], ["Nb", 0.9082, 0.2167, 0.5875], ["O", 0.8057, 0.3908, 0.5006], ["O", 0.5899, 0.3039, 0.2321], ["O", 0.6273, 0.3916, 0.3247], ["O", 0.1733, 0.964, 0.3212], ["Nb", 0.7389, 0.1415, 0.7167], ["O", 0.5096, 0.0572, 0.2171], ["O", 0.8113, 0.9522, 0.4812], ["O", 0.5711, 0.6103, 0.7966], ["O", 0.1237, 0.7172, 0.7754], ["O", 0.8459, 0.1705, 0.3074], ["O", 0.0441, 0.3927, 0.2875], ["Si", 0.2603, 0.8939, 0.6904], ["O", 0.3175, 0.0041, 0.5338], ["Nb", 0.7047, 0.4964, 0.6243], ["O", 0.9863, 0.6266, 0.5983], ["O", 0.2921, 0.4988, 0.6466], ["O", 0.3751, 0.8597, 0.8091], ["Si", 0.2734, 0.095, 0.5082], ["O", 0.1853, 0.2989, 0.6982], ["Si", 0.6307, 0.5403, 0.8262], ["O", 0.4599, 0.4854, 0.542], ["O", 0.252, 0.7971, 0.4521], ["O", 0.2996, 0.0812, 0.452], ["Nb", 0.452, 0.2576, 0.7731], ["Nb", 0.0239, 0.9975, 0.5758], ["Nb", 0.7449, 0.8988, 0.4178], ["O", 0.1997, 0.6269, 0.5328], ["O", 0.1191, 0.7996, 0.6702], ["O", 0.8217, 0.3102, 0.6858], ["O", 0.8131, 0.562, 0.2473], ["O", 0.7108, 0.8197, 0.355], ["Nb", 0.9607, 0.6711, 0.7998], ["O", 0.3291, 0.6185, 0.4545], ["Nb", 0.6298, 0.5574, 0.5256], ["O", 0.7938, 0.4703, 0.4074], ["O", 0.864, 0.7227, 0.3328], ["Si", 0.748, 0.8728, 0.5286], ["O", 0.4692, 0.0424, 0.8761], ["O", 0.646, 0.5085, 0.469], ["Si", 0.65, 0.9533, 0.6091], ["O", 0.9892, 0.3959, 0.5704], ["O", 0.3537, 0.0022, 0.6534], ["Si", 0.8931, 0.3095, 0.2847], ["O", 0.6312, 0.4113, 0.5599], ["O", 0.0775, 0.067, 0.7434], ["O", 0.0524, 0.8663, 0.5941], ["Nb", 0.9278, 0.7265, 0.2706], ["O", 0.0191, 0.6744, 0.86], ["O", 0.9138, 0.8341, 0.237], ["O", 0.6442, 0.584, 0.377], ["O", 0.7591, 0.1914, 0.552], ["O", 0.464, 0.1113, 0.7875], ["Si", 0.1014, 0.7542, 0.4511], ["Si", 0.4317, 0.9552, 0.3459], ["Nb", 0.4918, 0.1415, 0.4333], ["Nb", 0.0126, 0.1178, 0.693], ["O", 0.4511, 0.513, 0.7161], ["Nb", 0.3701, 0.3787, 0.6717], ["O", 0.0125, 0.2638, 0.6436], ["O", 0.0184, 0.6096, 0.4379], ["Nb", 0.8987, 0.431, 0.4464], ["O", 0.9144, 0.1691, 0.7242], ["O", 0.2809, 0.1633, 0.8015], ["O", 0.4073, 0.8331, 0.3772], ["O", 0.9732, 0.135, 0.5568], ["O", 0.0768, 0.0838, 0.6329], ["O", 0.2641, 0.988, 0.2317], ["Nb", 0.2061, 0.7543, 0.8535], ["O", 0.2266, 0.7958, 0.594], ["O", 0.3818, 0.0411, 0.3746], ["O", 0.0971, 0.7827, 0.5075], ["O", 0.7411, 0.6334, 0.5894], ["O", 0.5305, 0.3878, 0.8179], ["O", 0.9136, 0.5072, 0.7684], ["O", 0.1263, 0.0439, 0.5212], ["Si", 0.7171, 0.8735, 0.6939], ["Nb", 0.7473, 0.1713, 0.3614], ["O", 0.1268, 0.0996, 0.3904], ["O", 0.2256, 0.3806, 0.5308], ["H", 0.5492, 0.1481, 0.2214], ["H", 0.352, 0.0169, 0.223], ["H", 0.0874, 0.4648, 0.2672], ["H", 0.5427, 0.0284, 0.242], ["H", 0.6631, 0.5596, 0.9068], ["H", 0.3307, 0.5725, 0.872], ["H", 0.447, 0.5658, 0.8882], ["H", 0.5593, 0.0885, 0.8782]]}, "definitions": "The barrier for holes is the channel's valence edge less the insulator's, and that for electrons is the insulator's conduction edge less the channel's. By our own rule, the glass's valence edge passes over one filled level for every 20 anions, which in oxides usually puts it 0.2 to 0.7 eV under the highest, and with nitrogen can put it further. Its conduction edge passes over up to as many empty levels that are spread over fewer than ten atoms.", "notes_on_the_results": {"caveats": ["The barriers rest on the dipoles of the film's faces, which the potential and the assumed amount of hydrogen set, and the standard errors leave that out. The potential feels no long-range field, and nothing keeps a film unpolarised. So a stack's barriers are for the film's middle, between faces whose own can differ by up to 1 eV in the stacks that count. An insulator that is grown on a sheet may meet it quite differently, and its screening of the sheet's gap isn't included."], "why_null": "Most of this design's stacks have no gap, so charge can cross their interfaces and pin the line-up. The mean barriers are left null, as are those of each stack with no gap."}, "run_times": ["r²SCAN and HSE06 on the channel in our DFT code, 2 runs (3 to 12 atoms): 17 to 235 s each on 16 vCPUs (AMD EPYC, Intel Xeon).", "melt and quench of the film with PET-MAD, 16 runs (154 atoms): 963 to 2,609 s each on 4 vCPUs (AMD EPYC, Intel Xeon).", "relaxation of the sheet on the film with PET-MAD and D3, 16 runs (190 atoms): 459 to 737 s each on 4 vCPUs (AMD EPYC).", "r²SCAN+rVV10 relaxation of the stack in our DFT code, 16 runs (190 atoms): 121 to 253 s each on 16 vCPUs (AMD EPYC, Intel Xeon).", "melt, quench and vibrations of the glass with PET-MAD, on its energy's gradient, 6 runs (99 atoms): 3,130 to 3,443 s each on 4 vCPUs (AMD EPYC).", "r²SCAN relaxation of the glass in our DFT code, 6 runs (99 atoms): 164 to 548 s each on 16 vCPUs (AMD EPYC, Intel Xeon).", "levels of the glass in our DFT code, once with HSE06 and twice with dielectric-dependent PBE0, 6 runs (99 atoms): 202 to 544 s each on 16 vCPUs (AMD EPYC, Intel Xeon)."]}